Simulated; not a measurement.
{"formula": "Cr2Mo3O12", "space_group": "Pbcn", "property": "Bader charges", "method": {"name": "r²SCAN+U (U = 1 eV on Cr and 2.7 eV on Mo), with Bader's analysis of the density", "program": "our DFT code", "known_error": "In our tests on over 100 crystals, our DFT code's and VASP's mean charges of an element differed by 0.01 e in the median, and by about 0.3 e at most, in perchlorates, where our DFT code's match a calculation with all the electrons."}, "notes": ["A Bader charge is not an oxidation state: in a salt it's usually smaller, and in an alloy it also counts how the atoms share the space.", "Our own script averages the atoms' charges, and gives any maximum of the density on a bond between two like atoms of a non-metal or metalloid to those atoms.", "The remaining notes are on the crystal's structure and ground state.", "In our tests on oxides, the gap in r²SCAN with a U missed measured ones by 0.5 eV on average, and was about as often too wide as too narrow.", "r²SCAN+U can choose the wrong magnetic order, or give one to a crystal that really has none."], "values": {"mean_charges_e": {"Cr": 2.01, "Mo": 2.81, "O": -1.04}, "mean_basin_volumes_Å3": {"Cr": 7.6, "Mo": 11.4, "O": 17.2}}, "structure": {"cell": {"a": 12.721, "b": 9.224, "c": 9.3}, "sites": [["Cr", "8d", 0.1192, 0.2501, 0.0367], ["Mo", "4c", 0, 0.5233, 0.25], ["Mo", "8d", 0.1457, 0.1, 0.3779], ["O", "8d", 0.0223, 0.1759, 0.4192], ["O", "8d", 0.0604, 0.3688, 0.8822], ["O", "8d", 0.0969, 0.4112, 0.1719], ["O", "8d", 0.1412, 0.0895, 0.9032], ["O", "8d", 0.1755, 0.1331, 0.1953], ["O", "8d", 0.2411, 0.1771, 0.4917]], "relaxed_in": "r²SCAN+U (U = 1 eV on Cr and 2.7 eV on Mo)", "starting_structure": "a calculated one from the Materials Project"}, "ground_state": {"method": "r²SCAN+U", "program": "our DFT code", "energy_above_hull_meV_per_atom": 0, "magnetic_order": "antiferromagnetic"}, "notes_on_the_results": {"notes": ["The basins leave out 6% of the cell, where the density is under 0.001 electrons per bohr³."]}, "run_times": {"this_property": ["Our DFT code, r²SCAN+U single point with Bader charges (68 atoms, 36 k-points, spin-polarised): 12 min on 16 vCPUs (Intel Xeon)."]}}